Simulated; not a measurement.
{"material": "amorphous In₈₄Zn₁₆ oxide", "family": "amorphous oxide semiconductors", "design": {"base": "In", "second": "Zn", "second_percent": 16, "third": null, "third_percent": 0, "fourth": null, "fourth_percent": 0}, "nominal_atomic_percent": {"In": 34.71, "O": 58.68, "Zn": 6.61}, "method": "One cell of this glass, which learned potentials quenched from the melt and DFT then relaxed. One cell's values scatter about the glass's. Springs kept the hot anions from pairing. So fast a quench leaves more disorder than a real glass has, and the composition may really crystallise or unmix. VASP then calculated the cells in r²SCAN+rVV10 at one k-point, without spin. A cell counts as relaxed if no force is over 0.15 eV/Å. A learned potential proposes how the ions follow a strain or a field, and directions in which it slides are pinned. That can leave one cell's modulus a fifth too high. The moduli are Voigt's averages, an upper bound. Neighbours are counted within 1.32 times the cation's usual distance to its three nearest anions, and their means are over the cations. The mean bond length averages each kind of bond's median. The formation energy is from the elements' crystals and molecules, whose runs had their own cutoff and k-meshes, with no correction. The electrons' responses are plain r²SCAN's. ε∞ is from our DFT code, by perturbation theory on a 3×3×3 mesh, with the cells as VASP had relaxed them. The ions' part of κ is VASP's, with Born charges from a finite field at one k-point. The spectrum is VASP's, of independent electrons on a 3×3×3 mesh, with the empty bands raised by HSE06's shift. Tauc's line is fitted where α is 30,000 to 200,000 per cm, and no gap is given where it ends well below the cells' lowest transitions. The index is at 633 nm, from our DFT code's ε∞, with that spectrum's dispersion.", "check_against_measurements": {"summary": "Against measurements on dense films and bulk glasses of oxides and oxynitrides, this method's mean error, and its root-mean-square error in a change, were: density 1% low and 5% (45 cases); Young's modulus 18% low and 21% (29 cases); index 1% high and 3% (34 cases); dielectric constant κ 3% low and 37% (76 cases); Tauc gap 13% low and 23% (31 cases, and 1 with no value). Over amorphous materials of all sorts, they were 1% high and 2% for 50 bond lengths, and 1% high and 13% for 53 coordination numbers. No formation energy or thermal conductivity was compared. Those cases had ε∞ from VASP's finite field at one k-point, so the index and κ with our DFT code's ε∞ haven't been compared with measurements.", "properties": {"density": {"bar": "met", "least_change_taken_as_resolved": "12%"}, "Young's modulus": {"bar": "missed, with an error in a change of 21% (23% among films), against a bar of 11% and 64% for predicting no change", "least_change_taken_as_resolved": "26%"}, "refractive index": {"bar": "missed, with an error in a change of 4.1% among films, against a bar of 3.5% and 19% for predicting no change", "least_change_taken_as_resolved": "7%"}, "dielectric constant κ": {"bar": "missed, with an error in a change of 37% (45% among films), against a bar of 15% and 90% for predicting no change", "least_change_taken_as_resolved": "57%"}, "mean bond length": {"bar": "missed, with an error in a change of 2.7% among films, against a bar of 2% and 22% for predicting no change", "least_change_taken_as_resolved": "4%"}, "mean coordination number": {"bar": "missed, with an error in a change of 13% (15% among films), against a bar of 10% and 69% for predicting no change", "least_change_taken_as_resolved": "17%"}}}, "atoms_in_the_cell": {"In": 34, "O": 57, "Zn": 6}, "density_g_per_cm3": 6.701, "youngs_modulus_gpa": 98.478, "mean_coordination": 5.3, "mean_bond_length_angstrom": 2.138, "formation_energy_ev_per_atom": -1.744, "static_dielectric_constant": 15.483, "refractive_index": 2.209, "bulk_modulus_gpa": 107.399, "shear_modulus_gpa": 36.55, "electronic_dielectric_constant": 4.526, "hse06_gap_between_levels_at_gamma_ev": 2.106, "failures": [], "structure_from_the_learned_potential": {"cubic_cell_side_angstrom": 10.914, "positions_angstrom": {"In": [[1.532, 10.647, 7.438], [3.851, 7.796, 7.15], [7.091, 5.437, 5.311], [5.377, 4.543, 1.976], [0.877, 5.929, 6.281], [10.292, 1.945, 9.642], [7.158, 10.063, 0.115], [1.896, 4.208, 3.642], [10.39, 6.354, 2.77], [0.441, 2.744, 6.664], [6.902, 2.388, 6.318], [3.877, 4.555, 6.689], [6.8, 7.871, 8.202], [4.358, 1.362, 0.957], [8.643, 10.702, 8.148], [8.684, 4.19, 0.526], [4.49, 7.989, 10.64], [4.539, 6.945, 4.049], [1.691, 8.348, 3.953], [7.388, 7.603, 2.455], [4.701, 9.64, 2.532], [5.692, 5.165, 9.702], [8.86, 5.155, 8.134], [9.294, 3.526, 4.397], [9.383, 8.076, 5.707], [4.363, 1.706, 4.384], [1.565, 9.414, 0.655], [7.179, 1.598, 2.984], [9.344, 7.593, 10.455], [5.073, 10.909, 8.322], [1.174, 7.495, 8.934], [9.958, 9.703, 2.544], [3.18, 2.483, 9.138], [1.514, 0.719, 3.709]], "O": [[2.732, 2.33, 3.227], [4.973, 7.003, 8.782], [3.185, 8.026, 5.261], [3.261, 0.833, 7.892], [4.342, 4.072, 8.616], [0.124, 8.907, 10.154], [5.571, 9.225, 6.979], [5.931, 8.401, 1.168], [4.576, 5.852, 0.499], [8.586, 3.005, 2.252], [6.299, 0.78, 4.78], [5.161, 1.526, 9.918], [1.166, 5.186, 1.777], [5.644, 9.497, 9.694], [10.389, 6.227, 9.251], [8.254, 8.964, 9.19], [8.957, 6.167, 1.222], [6.023, 8.637, 3.919], [0.188, 2.814, 3.675], [2.444, 6.204, 7.626], [4.768, 2.777, 6.06], [10.588, 2.932, 0.502], [2.503, 9.045, 8.217], [5.076, 6.088, 5.923], [3.684, 5.201, 3.122], [2.009, 4.077, 5.791], [0.531, 8.183, 2.123], [1.017, 6.296, 4.229], [6.36, 5.949, 3.259], [0.55, 0.183, 1.782], [3.464, 10.32, 0.833], [7.553, 6.247, 9.513], [9.036, 0.538, 3.286], [10.602, 0.419, 8.248], [1.107, 2.768, 8.663], [10.285, 4.555, 6.678], [7.169, 4.317, 7.164], [1.102, 0.967, 5.827], [2.948, 2.738, 0.258], [7.946, 6.926, 6.668], [7.196, 3.396, 4.508], [8.382, 0.752, 10.195], [0.29, 9.892, 4.361], [2.468, 7.588, 10.757], [9.077, 8.085, 3.656], [5.289, 2.53, 2.517], [8.724, 3.395, 9.433], [9.303, 2.049, 5.997], [6.148, 0.209, 1.668], [3.323, 7.956, 2.551], [6.584, 3.868, 0.234], [8.51, 9.958, 6.126], [0.196, 7.866, 6.763], [8.6, 8.918, 1.117], [9.109, 5.566, 4.317], [3.481, 10.742, 3.875], [6.917, 1.005, 7.865]], "Zn": [[9.732, 0.342, 5.178], [1.414, 3.644, 0.708], [6.529, 9.852, 5.368], [2.773, 6.324, 1.433], [10.225, 1.824, 2.1], [7.022, 2.184, 9.748]]}}, "structure_relaxed_by_dft": {"cubic_cell_side_angstrom": 10.888, "positions_angstrom": {"In": [[1.501, 10.55, 7.388], [3.866, 7.769, 7.12], [7.071, 5.437, 5.321], [5.366, 4.527, 1.96], [0.87, 5.917, 6.263], [10.258, 1.93, 9.642], [7.136, 10.045, 0.101], [1.89, 4.19, 3.632], [10.373, 6.349, 2.756], [0.432, 2.721, 6.682], [6.882, 2.393, 6.331], [3.855, 4.546, 6.68], [6.797, 7.862, 8.176], [4.34, 1.375, 0.967], [8.626, 10.69, 8.113], [8.658, 4.189, 0.527], [4.493, 7.936, 10.601], [4.54, 6.923, 4.026], [1.711, 8.347, 3.913], [7.382, 7.569, 2.43], [4.703, 9.622, 2.518], [5.711, 5.126, 9.637], [8.848, 5.143, 8.128], [9.272, 3.534, 4.417], [9.383, 8.057, 5.674], [4.349, 1.688, 4.393], [1.566, 9.404, 0.626], [7.164, 1.603, 2.979], [9.332, 7.588, 10.422], [5.029, 10.874, 8.284], [1.196, 7.453, 8.919], [9.93, 9.693, 2.523], [3.161, 2.461, 9.115], [1.497, 0.726, 3.7]], "O": [[2.736, 2.317, 3.211], [4.984, 6.963, 8.74], [3.173, 7.987, 5.244], [3.199, 0.809, 7.866], [4.299, 4.066, 8.609], [0.133, 8.9, 10.094], [5.559, 9.205, 6.944], [5.925, 8.377, 1.154], [4.58, 5.819, 0.473], [8.552, 3.032, 2.273], [6.287, 0.784, 4.77], [5.121, 1.507, 9.89], [1.147, 5.178, 1.781], [5.624, 9.467, 9.655], [10.39, 6.193, 9.25], [8.246, 8.957, 9.158], [8.925, 6.166, 1.222], [6.025, 8.604, 3.9], [0.189, 2.802, 3.693], [2.448, 6.177, 7.602], [4.745, 2.758, 6.073], [10.547, 2.939, 0.514], [2.53, 9.006, 8.21], [5.067, 6.075, 5.907], [3.672, 5.185, 3.107], [1.989, 4.049, 5.778], [0.531, 8.174, 2.092], [1.018, 6.302, 4.223], [6.354, 5.921, 3.241], [0.55, 0.198, 1.77], [3.447, 10.319, 0.842], [7.56, 6.245, 9.515], [9.014, 0.548, 3.285], [10.591, 0.423, 8.222], [1.088, 2.794, 8.681], [10.25, 4.542, 6.656], [7.107, 4.325, 7.209], [1.063, 0.946, 5.807], [2.929, 2.736, 0.259], [7.95, 6.913, 6.658], [7.17, 3.415, 4.532], [8.371, 0.759, 10.179], [0.283, 9.852, 4.351], [2.467, 7.562, 10.725], [9.058, 8.074, 3.631], [5.278, 2.529, 2.529], [8.707, 3.386, 9.406], [9.25, 2.047, 6.023], [6.137, 0.213, 1.664], [3.333, 7.939, 2.527], [6.566, 3.823, 0.222], [8.497, 9.928, 6.103], [0.208, 7.875, 6.771], [8.586, 8.911, 1.101], [9.097, 5.576, 4.318], [3.456, 10.69, 3.883], [6.885, 0.993, 7.86]], "Zn": [[9.723, 0.351, 5.175], [1.399, 3.664, 0.672], [6.536, 9.824, 5.339], [2.773, 6.298, 1.421], [10.19, 1.838, 2.106], [6.99, 2.179, 9.727]]}}, "run_times": ["r²SCAN response to a field in our DFT code, 4 runs (97 to 99 atoms): 29 to 37 s each on one H100."]}